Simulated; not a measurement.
{"formula": "Ca3AuGa3", "space_group": "C2/m", "property": "orbital make-up of the electronic states", "method": {"name": "r²SCAN, with Löwdin's projections of the states", "program": "our DFT code", "known_error": "In our tests on 61 crystals, our DFT code and VASP agreed within 0.05 eV on a centre and 1 point on a share nine times in ten, but another choice of orbitals often changes a share by 10 to 60% of itself, and typically moves a centre by 0.1 eV, or by 0.3 for an early metal's d and 0.7 for a metal's p."}, "notes": ["Our DFT code projects the states on free atoms' orbitals, made orthogonal by Löwdin's method, and our own script averages over energy, so counts and shares are approximate.", "A shell's centre is the mean energy of the middle 80% of its filled states, over all its element's atoms, and its marks are the means around their 10% and 90% points. Its count includes its share of the bonds, so a formally empty shell has one too.", "Energies are from the Fermi level, and states are counted down to −12 eV, or −17 for Ga 4s and Ga 4p. A shell may have gaps between its marks, so its centre is a mean and needn't be a level. Weight in a distant band can pull a mark far out, and the centre too.", "Densities of states are of both spins, and are converged to about 5%, except beside narrow peaks and in dips. Those at the Fermi level are averaged over about 0.1 eV, so beside a steep edge they take in its tail.", "The rest of the states lies in shells that aren't named, such as most elements' outer s, or in no orbital, as between the atoms. Most metals' empty p shells aren't projected on, so their neighbours' counts and shares take in part of that weight.", "The empty d shell of Ca is projected on for the shares, and not for the counts.", "The d shell of Ca is wide enough to take in part of the neighbours' states, so its weight at the Fermi level can be too high.", "These states are calculated without spin–orbit coupling, which would split Au 5d."], "structure": {"cell": {"a": 10.873, "b": 4.506, "c": 14.684, "beta": 110.17}, "sites": [["Ca", "4i", 0.035, 0, 0.3828], ["Ca", "4i", 0.1074, 0, 0.9241], ["Ca", "4i", 0.2467, 0, 0.2303], ["Au", "4i", 0.2513, 0, 0.6075], ["Ga", "4i", 0.3646, 0, 0.4599], ["Ga", "4i", 0.3998, 0, 0.9227], ["Ga", "4i", 0.4586, 0, 0.7685]], "relaxed_in": "r²SCAN", "starting_structure": "a calculated one from the Alexandria database"}, "values": {"filled_shells": {"Au 5d": {"electrons_per_atom": 9.6, "centre_eV": -4.91, "lower_mark_eV": -5.8, "upper_mark_eV": -4.0}, "Ga 4s": {"electrons_per_atom": 1.4, "centre_eV": -6.06, "lower_mark_eV": -8.1, "upper_mark_eV": -2.2}, "Ga 4p": {"electrons_per_atom": 2.9, "centre_eV": -1.88, "lower_mark_eV": -5.6, "upper_mark_eV": -0.3}}, "states_at_the_fermi_level_per_eV_per_atom": 0.67, "mean_states_per_eV_per_atom_in_ranges_from_the_fermi_level": {"−1.5 to 0 eV": 0.57, "−0.3 to 0 eV": 0.66, "0 to 0.3 eV": 0.54, "0 to 1.5 eV": 0.46}, "shares_at_the_fermi_level_percent": {"Ga 4p": 55, "Ca 3d": 32, "Au 5d": 2, "Ga 4s": 2, "the rest": 8}, "states_at_the_fermi_level_per_eV_per_atom_of_its_element": {"Ca 3d": 0.5, "Au 5d": 0.11, "Ga 4s": 0.034, "Ga 4p": 0.86}}, "ground_state": {"method": "r²SCAN", "program": "our DFT code", "energy_above_hull_meV_per_atom": 38, "magnetic_order": "none"}, "notes_on_the_results": {"notes": ["Within 1.5 eV of the Fermi level the density of states, per eV and atom and averaged over about 0.1 eV, is highest (0.70) at +1.35 eV. Within 1.5 eV of the Fermi level it is lowest (0.29) at +0.95 eV."]}, "run_times": {"this_property": ["Our DFT code, r²SCAN single point with density of states, 2 runs (14 atoms, 9×9×9 k-mesh, 16×16×16 k-mesh for the density of states): 3.1 to 8.1 min each on 16 vCPUs.", "Of these, the runs added for the analysis of the shells (methods run: r²SCAN) used 2.2 vCPU-hours.", "Of these, the runs added for the analysis of the Fermi level (methods run: r²SCAN) used 50 vCPU-minutes.", "A calculation may also rest on runs that weren't added for it."]}}